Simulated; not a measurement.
{"subject": "a clean grain boundary", "material": "W (bcc)", "boundary": "Σ7 (321)[-111] symmetric tilt boundary", "method": "Plane-wave PAW DFT in our DFT code, at 0 K, without vibrations or spin–orbit coupling. The cell is a periodic bicrystal of 30 atoms, with two equivalent boundaries about 13 Å apart. r²SCAN relaxed its atoms (to 0.01 eV/Å, from a shaken start in place of the program's test for saddles) and its third vector, with the other two held at r²SCAN's bulk lattice. The boundary's energy is the bicrystal's excess over the perfect crystal, on the same k-points in the plane. The work of separation is the energy to part one boundary into two faces in the same repeat, so it has no plastic work and no larger reconstruction. The faces are as the cut leaves them, and may keep part of the boundary. r²SCAN relaxed the faces on a coarser mesh, and their energy is on the bicrystal's. The values in PBEsol and RPBE are single points on r²SCAN's structures, scaled evenly to each method's own bulk volume. The bicrystal's mesh has 172 k-points, a Gaussian smearing of 0.15 eV is extrapolated to none, and the smooth cutoff's middle is 450 eV in r²SCAN, 450 eV in PBEsol and 450 eV in RPBE. The search for lower electronic states was on for these energies.", "search": "Potentials only proposed the structures. 3,081 trials, many with annealing, varied the grains' slide and the boundary's number of atoms, in repeats of up to 5 coincidence cells. Most ran on the learned potential NEP89, and the learned potential PET-MAD ranked the best. The first two searches, which were independent, ended on the same energy. r²SCAN relaxed 3 candidates, and this is the lowest that ended soundly, or the simplest within 0.003 J/m² plus 0.7% of it. The cut is the weakest that the potential found among 17 flat and wavy ones.", "lab_check": "This sort missed its lab check, of clean boundaries in metals. The median of three of our higher-energy boundaries stood for a polycrystal. The energies were measured hot, and ours are at 0 K. Works of separation are unchecked.", "our_tests": "These are of samples from all our crystals. Of 62 boundaries searched again, about three times as long and from other seeds, 4 fell by 3 to 5% in energy and no other by over 1%. In 30, grains 1.7 times as thick changed the energy by 1.3% on average (at most 6.5%), and the excess volume by 0.03 Å (10% of its mean). Relaxing 13 again, with no symmetry and the program's own tolerances and test for saddles, left 12 within 0.5%, while one grain of the other transformed. On six, VASP's r²SCAN was within 3% of our DFT code's in the work of separation, and in the energy within 4%, or 0.003 J/m² for a twin of 0.02.", "geometry": {"relation": "The upper grain is the lower one turned by 180° about the boundary's normal.", "disorientation_deg": 38.2, "lower_grain's_directions": {"x": "[-111]", "y": "[1-45]"}, "r²SCAN_lattice_constants_A": [3.169, 3.169, 3.169], "in_series": ["symmetric tilt about [-111], at 38.2° (the tilt angle, which is 0° on (110))", "symmetric tilt about [11-2], at 135.6° (the tilt angle, which is 0° on (1-10))"]}, "boundary_energy_J_m2": {"r²SCAN": 2.531, "PBEsol": 2.425, "RPBE": 2.248}, "work_of_separation_J_m2": {"r²SCAN": 5.1, "PBEsol": 5.28, "RPBE": 4.42}, "agreement": "The methods agree on the sign of the boundary's energy, and span 11% of r²SCAN's value. The methods agree on the sign of the work of separation, and span 17% of r²SCAN's value.", "r²SCAN_form": {"about": "A bond joins atoms within 3.83 Å. An atom is disturbed if its nearest shells, of twelve or more atoms, lie, as a root mean square, over a tenth of the shortest bond from their places in either grain. A hole's radius is the distance from its middle to the nearest nucleus. Counts are for one boundary.", "excess_volume_A3_per_A2": 0.29, "repeat_in_coincidence_cells": 1, "repeat's_area_A2": 18.8, "the_boundary's_plane_is": "no mirror or glide plane", "disturbed_atoms_per_nm2": 31.9, "net_bonds_missing_per_nm2": 5.3, "bonds_cut_in_separation_per_nm2": 58.5, "shortest_distances_A": {"bicrystal": {"W–W": 2.55}, "bulk": {"W–W": 2.74}}, "roomiest_hole's_radius_A": {"bicrystal": 2.1, "bulk": 1.77}}, "r²SCAN_sites": {"about": "The 8 most disturbed of the boundary's unlike sites, and then the bulk's.", "columns": ["element", "height_over_the_boundary_A", "in_each_repeat", "bonds", "shortest_bond_A", "mean_bond_A", "voronoi_volume_A3", "bader_charge_e"], "rows": [["W", 0.61, 1, 13, 2.55, 2.93, 16.1, -0.08], ["W", -0.66, 1, 13, 2.74, 2.95, 16.9, -0.03], ["W", 1.1, 1, 15, 2.73, 3.12, 18.3, 0.04], ["W", -1.73, 1, 13, 2.55, 2.92, 15.9, -0.08], ["W", -2.29, 1, 15, 2.69, 3.09, 17.7, 0.05], ["W", 2.15, 1, 13, 2.67, 2.9, 16.1, 0.01], ["W", 3.02, 1, 14, 2.62, 2.93, 15.9, 0.01], ["W", -3.26, 1, 14, 2.71, 2.92, 15.9, 0.03], ["W", "bulk", null, 14, 2.74, 2.93, 15.9, 0.0]]}, "r²SCAN_other_forms": [{"repeat_in_coincidence_cells": 2, "boundary_energy_J_m2": 2.643, "excess_volume_A3_per_A2": 0.28}], "r²SCAN_structure": {"about": "The relaxed bicrystal, in Cartesian Å. One boundary lies at z = 13.00, and the other at about 0.", "cell": [[2.744, 0.0, 0.0], [-0.915, 6.846, 0.0], [0.0, 0.0, 25.992]], "atoms": ["W 0.45 1.20 0.61", "W 2.22 3.72 1.10", "W 1.33 6.09 2.15", "W 1.34 1.73 3.02", "W 0.42 4.15 3.78", "W -0.50 6.59 4.67", "W 2.25 2.20 5.52", "W 1.33 4.63 6.34", "W 1.34 0.25 7.20", "W 0.43 2.69 8.08", "W -0.50 5.11 8.86", "W 2.27 0.75 9.74", "W 1.38 3.14 10.71", "W 0.38 5.57 11.26", "W 0.48 1.13 12.34", "W 1.38 5.65 13.61", "W -0.39 3.12 14.10", "W 0.49 0.76 15.15", "W 0.49 5.11 16.01", "W 1.41 2.70 16.78", "W 2.33 0.25 17.67", "W -0.42 4.64 18.52", "W 0.50 2.21 19.33", "W 0.49 6.60 20.20", "W 1.40 4.16 21.07", "W 2.33 1.73 21.85", "W -0.44 6.10 22.73", "W 0.45 3.70 23.71", "W 1.45 1.27 24.26", "W 1.35 5.72 25.34"]}, "run_times": ["search for the boundary's low forms, on the learned potential NEP89 (in LAMMPS) and the learned potential PET-MAD, 2 runs: 432 to 488 s each on 16 vCPUs (AMD EPYC, Intel Xeon).", "r²SCAN relaxation of the bulk, in our DFT code (1 atoms): 18 s on 16 vCPUs (AMD EPYC).", "r²SCAN relaxation of one form of the boundary, with single points of it and of the perfect crystal, in our DFT code, 2 runs (30 to 32 atoms): 173 to 181 s each on 8 vCPUs (AMD EPYC).", "r²SCAN relaxation of one form of the boundary, with single points of it and of the perfect crystal, in our DFT code (60 atoms): 164 s on 16 vCPUs (AMD EPYC).", "search for the boundary's lowest vacancy and self-interstitial, on the search's potentials (150 atoms): 179 s on 16 vCPUs (AMD EPYC).", "r²SCAN relaxation of the boundary's supercell, in our DFT code, 2 runs (150 atoms): 176 to 192 s each on 16 vCPUs (AMD EPYC).", "search for the weakest cut, on the learned potential PET-MAD (30 atoms): 41 s on 16 vCPUs (AMD EPYC).", "r²SCAN relaxation and single point of the cleaved cell, in our DFT code (30 atoms): 332 s on 16 vCPUs (AMD EPYC).", "r²SCAN single points of the bicrystal and the perfect crystal, in our DFT code, 2 runs (30 to 60 atoms): 162 to 411 s each on 16 vCPUs (AMD EPYC).", "PBEsol relaxation of the bulk, in our DFT code (1 atoms): 13 s on 16 vCPUs (AMD EPYC).", "PBEsol single points of the bicrystal and the perfect crystal, in our DFT code (30 atoms): 171 s on 8 vCPUs (AMD EPYC).", "PBEsol single point of the cleaved cell, in our DFT code (30 atoms): 110 s on 16 vCPUs (AMD EPYC).", "RPBE relaxation of the bulk, in our DFT code (1 atoms): 14 s on 16 vCPUs (AMD EPYC).", "RPBE single points of the bicrystal and the perfect crystal, in our DFT code (30 atoms): 158 s on 8 vCPUs (AMD EPYC).", "RPBE single point of the cleaved cell, in our DFT code (30 atoms): 121 s on 16 vCPUs (AMD EPYC)."]}